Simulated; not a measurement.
{"formula": "YZrNi4", "space_group": "F-43m", "property": "Bader charges", "method": {"name": "r²SCAN, with Bader's analysis of the density", "program": "our DFT code", "known_error": "In our tests on over 100 crystals, our DFT code's and VASP's mean charges of an element differed by 0.01 e in the median, and by about 0.3 e at most, in perchlorates, where our DFT code's match a calculation with all the electrons."}, "notes": ["A Bader charge is not an oxidation state: in a salt it's usually smaller, and in an alloy it also counts how the atoms share the space.", "Our own script averages the atoms' charges, and gives any maximum of the density on a bond between two like atoms of a non-metal or metalloid to those atoms.", "Electrons between the atoms, as in an electride, count as an atom's unless the density has a maximum there."], "structure": {"cell": {"a": 7.016}, "sites": [["Y", "4a", 0, 0, 0], ["Zr", "4c", 0.25, 0.25, 0.25], ["Ni", "16e", 0.6246, 0.6246, 0.6246]], "relaxed_in": "r²SCAN", "starting_structure": "a calculated one from the Alexandria database"}, "values": {"mean_charges_e": {"Y": 1.49, "Zr": 1.39, "Ni": -0.72}, "mean_basin_volumes_Å3": {"Y": 13.7, "Zr": 14.7, "Ni": 14.5}}, "ground_state": {"method": "r²SCAN", "program": "our DFT code", "energy_above_hull_meV_per_atom": 76, "magnetic_order": "none"}, "run_times": {"this_property": ["Our DFT code, r²SCAN single point with Bader charges (6 atoms, 1,024 k-points): 19 s on 4 vCPUs (Intel Xeon)."]}}